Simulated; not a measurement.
{"title": "GaCH₃(g) → GaCH₃*, on GaP(001)-2×4 with mixed dimers", "sort": "adsorption of a growth species", "process": "epitaxy on GaP from the vapour, or its doping, pretreatment or contamination", "equation": "GaCH₃(g) → GaCH₃*", "surface": "GaP(001)-2×4 with mixed dimers: one Ga–P dimer on a whole layer of paired Ga atoms. It is clean. In the equation, * marks a group on the surface.", "molecules": ["monomethylgallium"], "series": [{"series": "adsorption of a growth species, as the crystal changes (reaction: GaCH₃(g) → GaCH₃*; face: (001)-2×4 with mixed dimers; cover: none)", "what_changes": "the crystal", "here": "GaP"}, {"series": "adsorption of a growth species, as the reaction changes (crystal: GaP; face: (001)-2×4 with mixed dimers; cover: none)", "what_changes": "the reaction", "here": "GaCH₃(g) → GaCH₃*"}, {"series": "adsorption of a growth species, as the face changes (reaction: GaCH₃(g) → GaCH₃*; crystal: GaP; cover: none)", "what_changes": "the face", "here": "(001)-2×4 with mixed dimers"}], "method": {"slab": "The slab has 7 atomic layers, and was built at the bulk's r²SCAN+rVV10 lattice constants. Its lowest two layers are held, as is the underside's ending of H on three dangling bonds in four. The top's reconstruction and cover were chosen, and weren't tested against others. For this record DFT relaxed all but the 56 held atoms of the slab's 124 (Ga₅₀P₅₀H₂₄), in a periodic cell of 15.38 by 15.38 Å at 90° (2.36 nm²) that is 25 Å high.", "dft": "Plane-wave PAW DFT in our DFT code, with a cutoff of 510 eV (around which the plane waves fade out), the single k-point (0.25, 0.25), Gaussian smearing of 0.02 eV and a dipole correction. Each gas is one molecule in a box, at the same cutoff. Structures were converged on r²SCAN+rVV10's own forces, to 0.03 eV/Å unless a doubt says otherwise, by our optimiser, in which a learned potential only chooses the next point. Each energy is then a single point with a search for lower electronic states, magnetic ones included. The values in HSE06-D3(BJ), rev-vdW-DF2, RPBE and ωB97M-V are such single points on r²SCAN+rVV10's structures, and not those methods' own minima or saddles. RPBE has no dispersion term, so can put a state that dispersion binds, as it does a large adsorbed molecule, far too high.", "search": "Where a state's sites or forms were searched, that was done with the potential PET-MAD (PET-MAD-S 1.6, learned from r²SCAN without spin), with D3(BJ) added. DFT relaxed the lowest few, and its lowest is given, passing over any that were seen to have split or swapped atoms. A lower form may exist. The potential also began with the molecule inside the surface's bonds, and from the forms that like molecules took on like faces."}, "known_errors": ["This sort of step hasn't been checked against measurements. Where 17 of our saddles' energies from the gas were set against experiments, mostly for small molecules on silicon and metals, r²SCAN+rVV10 was off by 0.38 eV on average (70% of their mean size), and too low in 16. On the same structures the error was 0.30 eV (55%) in rev-vdW-DF2, 0.28 eV (51%) in RPBE.", "On our structures, mostly of non-metals, VASP's single points repeated 133 of r²SCAN+rVV10's barriers to 0.008 eV on average (1% of their mean size), and 159 reaction energies to 0.012 eV (1%). A finer k-mesh moved such values by under 0.01 eV on average (under 1%), and by 0.17 eV at most.", "Energies are electronic ones, extrapolated to no smearing, with no zero-point, thermal or entropy terms and no spin–orbit coupling. They hold for this slab and coverage, and the slab's size wasn't varied for this case."], "doubts": ["Some of these results are doubtful; see the notes after them."], "values": [{"quantity": "adsorption energy", "definition": "The energy with the molecule in the lowest place that was found, less that of the surface and the molecule apart, so it's negative where it binds. No path from the gas was calculated. Forms in which its metal takes a lattice atom's site, or its ligand passes to the surface, can lie lower, and were passed over.", "eV": {"r²SCAN+rVV10": -2.13, "HSE06-D3(BJ)": -2.11, "rev-vdW-DF2": -1.63, "RPBE": -1.17, "ωB97M-V": -1.89}, "agreement": "The slab's 4 methods with dispersion agree on the sign, and span 0.50 eV, or 23% of r²SCAN+rVV10's value. RPBE, without dispersion, has the same sign as r²SCAN+rVV10."}], "states": {"about": "All of these are r²SCAN+rVV10's, unless a key names another method. An atom's number is its place in the cell, and a bonded neighbour is any atom within about 1.3 times the sum of the covalent radii, which at a saddle can be a mere contact. A slab's gap and edges are those of the whole thin slab at its k-points, surface states and underside included, so they aren't the material's own. Those points omit Γ, so they can overstate even the slab's gap, and serve only to compare states. Where a molecule has no bound empty level, its LUMO is a state of its box. The dipole is the whole cell's, and is positive where its positive end is on top.", "each": [{"state": "the surface", "formula": "Ga₅₀P₅₀H₂₄", "forms_relaxed_by_dft": 1, "gap_eV": {"r²SCAN+rVV10": 1.48, "HSE06-D3(BJ)": 1.94}, "band_edges_from_the_vacuum_eV": {"r²SCAN+rVV10": {"highest_filled": -4.89, "lowest_empty": -3.41}, "HSE06-D3(BJ)": {"highest_filled": -5.05, "lowest_empty": -3.12}}, "dipole_e_Å": -0.3}, {"state": "GaCH₃ in the gas", "formula": "GaCH₃", "bonded_neighbours_Å": {"Ga1": "C2 2.02", "C2": "H5 1.10, H3 1.10, H4 1.10, Ga1 2.02"}, "bader_charges_e": {"Ga1": 0.51, "C2": -0.47}, "homo_lumo_gap_eV": {"r²SCAN+rVV10": 3.1, "HSE06-D3(BJ)": 3.63}}, {"state": "GaCH₃ on the surface", "formula": "Ga₅₁P₅₀CH₂₇", "forms_relaxed_by_dft": 10, "bonded_neighbours_Å": {"Ga125": "C126 1.97, P3 2.31, Ga15 2.41", "C126": "H129 1.09, H128 1.09, H127 1.09, Ga125 1.97"}, "bader_charges_e": {"Ga125": 0.78, "C126": -0.4}, "gap_eV": {"r²SCAN+rVV10": 1.42, "HSE06-D3(BJ)": 1.85}, "band_edges_from_the_vacuum_eV": {"r²SCAN+rVV10": {"highest_filled": -4.82, "lowest_empty": -3.39}, "HSE06-D3(BJ)": {"highest_filled": -4.96, "lowest_empty": -3.11}}, "dipole_e_Å": -0.28, "positions_Å": "P3 6.72 8.73 15.71; Ga15 10.09 9.65 13.74; Ga125 8.62 10.04 15.60; C126 8.75 11.45 16.96; H127 7.88 12.11 16.87; H128 8.71 10.99 17.95; H129 9.66 12.05 16.88"}]}, "notes_on_the_results": {"doubts": ["With the molecule on it, the slab's own P3–Ga15 parted, so the adsorption energy includes that opening."]}, "run_times": ["relaxations with the learned potential PET-MAD and D3(BJ), 2 runs (129 atoms): 96 to 274 s each on 8 vCPUs (Intel Xeon).", "r²SCAN+rVV10 relaxation in our DFT code, with the learned potential PET-MAD choosing the steps, 11 runs (124 to 129 atoms): 139 to 719 s each on 16 vCPUs (AMD EPYC 9755, Intel Xeon, Intel Xeon 6975P-C, Intel Xeon Platinum 8375C).", "r²SCAN+rVV10 single point in our DFT code, with a search for lower electronic states, 11 runs (124 to 129 atoms): 132 to 649 s each on 16 vCPUs (AMD EPYC, Intel Xeon).", "rev-vdW-DF2 single point in our DFT code, with a search for lower electronic states, 2 runs (124 to 129 atoms): 128 s each on 16 vCPUs (AMD EPYC, Intel Xeon).", "RPBE single point in our DFT code, with a search for lower electronic states, 2 runs (124 to 129 atoms): 195 to 269 s each on 16 vCPUs (Intel Xeon).", "HSE06-D3(BJ) single point in our DFT code, with a search for lower electronic states (124 atoms): 843 s on 16 vCPUs (AMD EPYC).", "a run of our DFT code that needed more memory (124 atoms): 1,254 s on 16 vCPUs (AMD EPYC).", "ωB97M-V single point in our DFT code, with a search for lower electronic states (124 atoms): 2,402 s on 32 vCPUs (Intel Xeon).", "r²SCAN+rVV10 relaxation of a molecule in our DFT code, with the learned potential PET-MAD choosing the steps (5 atoms): 16 s on 8 vCPUs (AMD EPYC).", "r²SCAN+rVV10 single point of a molecule in our DFT code, with a search for lower electronic states (5 atoms): 24 s on 8 vCPUs (AMD EPYC).", "rev-vdW-DF2 single point of a molecule in our DFT code, with a search for lower electronic states (5 atoms): 12 s on 8 vCPUs (AMD EPYC).", "RPBE single point of a molecule in our DFT code, with a search for lower electronic states (5 atoms): 10 s on 8 vCPUs (AMD EPYC).", "HSE06-D3(BJ) single point of a molecule in our DFT code, with a search for lower electronic states (5 atoms): 21 s on 8 vCPUs (AMD EPYC).", "ωB97M-V single point of a molecule in our DFT code, with a search for lower electronic states (5 atoms): 65 s on 8 vCPUs (AMD EPYC).", "HSE06-D3(BJ) single point in our DFT code, with a search for lower electronic states (129 atoms): 31 s on one H100.", "ωB97M-V single point in our DFT code, with a search for lower electronic states (129 atoms): 83 s on one H100."]}